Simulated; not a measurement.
{"formula": "CuFeCr4Se8", "space_group": "F-43m", "property": "band gap", "method": {"name": "HSE06, without phonons or spin–orbit coupling", "program": "dft", "known_error": "In our tests on 44 magnetic insulators of 3d metals, HSE06 missed the measured gap, mostly an edge of absorption, by 0.7 eV on average, and was usually too wide."}, "notes": ["The least direct gap is taken within one spin.", "HSE06 can open a false gap in a magnetic chalcogenide, pnictide or intermetallic compound of V, Cr, Fe, Co or Ni that is really a metal, or make a real gap far too wide: in one of our tests three times the measured one.", "The remaining notes are on the crystal's structure and ground state.", "r²SCAN's large moments can open a gap in a chalcogenide or pnictide of Fe, Co or Ni that is really a metal, as FeSe is, though a real gap may also be over twice as wide.", "r²SCAN can choose the wrong magnetic order, or give one to a crystal that really has none."], "values": {"band_gap_eV": 0.59, "gap_type": "between opposite spins", "valence_top_at": "Γ", "conduction_bottom_at": "X", "least_direct_gap_eV": 1.22, "least_direct_gap_at": "X"}, "structure": {"cell": {"a": 10.448}, "sites": [["Cu", "4a", 0, 0, 0], ["Fe", "4c", 0.25, 0.25, 0.25], ["Cr", "16e", 0.6271, 0.6271, 0.6271], ["Se", "16e", 0.3826, 0.3826, 0.3826], ["Se", "16e", 0.8671, 0.8671, 0.8671]], "relaxed_in": "r²SCAN", "starting_structure": "a calculated one from the Materials Project"}, "ground_state": {"method": "r²SCAN", "program": "dft", "energy_above_hull_meV_per_atom": 0, "band_gap_eV": 0.1, "magnetic_order": "ferrimagnetic"}, "notes_on_the_results": {"notes": ["The valence top is in the minority spin, and the conduction bottom in the other."]}, "run_times": {"this_property": ["HSE06 single point with band energies (14 atoms, 3×3×3 k-mesh, bands at 4 k-points, spin-polarised): 1.8 min on 16 vCPUs (AMD EPYC).", "PBEsol+U single point, 8 runs (14 atoms, 2×2×2 k-mesh, spin-polarised): 13 s to 3.0 min each on 4 vCPUs (AMD EPYC), summing to 13 min.", "PBEsol+U search for the lowest filling of the orbitals (14 atoms, 2×2×2 k-mesh, spin-polarised, light settings): 4.6 min on 4 vCPUs (AMD EPYC).", "PBEsol+U single point (14 atoms, 2×2×2 k-mesh, spin-polarised): 10 s on 4 vCPUs (AMD EPYC).", "HSE06 single point with band energies (14 atoms, 3×3×3 k-mesh, bands at 4 k-points, spin-polarised): 4.0 min on 16 vCPUs (AMD EPYC).", "Together these used 2.7 vCPU-hours."]}}